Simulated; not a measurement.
{"formula": "ZnSiAs2", "space_group": "I-42d", "property": "Seebeck coefficient against doping and temperature", "of": {"carriers": "electrons"}, "method": {"name": "Boltzmann equation at a constant relaxation time, on r²SCAN's bands with spin–orbit coupling", "program": "The DFT code and BoltzTraP2 26.3.1", "known_error": "In our only tests with gaps over 1 eV in r²SCAN, on three oxides and TiCoSb, whose gaps reach 2.2 eV, it fell short of all 14 measured coefficients, typically by a third."}, "notes": ["BoltzTraP2 interpolated the bands from 339 k-points that symmetry leaves distinct, and misses further points near the edges by about 1 meV.", "Each mass is that of one parabolic band with as many electrons and the same conductivity or Seebeck coefficient.", "The values without an axis are for grains of all orientations side by side.", "While one sign of carrier conducts, the coefficient depends on how the relaxation time changes with energy, and not on its length. The second set of values has scattering in proportion to the density of states, which in doped crystals missed measurements by more, nearly always falling short, and sometimes had the wrong sign.", "Doping only moves the Fermi level in the static crystal's bands, which is crude at 10²¹ per cm³. Phonon drag and polarons are left out, and whether the crystal can be so doped or so heated isn't calculated.", "The remaining notes are on the crystal's structure and ground state.", "The gap in r²SCAN is typically 20 to 30% too narrow, by our tests."], "caution": "Some of these results are doubtful; see the notes after them.", "values": {"net_doping_per_cm3": [1e+18, 1e+19, 1e+20, 1e+21], "seebeck_coefficient_microvolt_per_K": {"300 K": [-488, -297, -132, -51], "600 K": [-606, -409, -224, -95], "900 K": [-677, -480, -289, -131]}, "seebeck_coefficient_with_scattering_by_density_of_states_microvolt_per_K": {"300 K": [-380, -200, -79, -23], "600 K": [-510, -316, -144, -44], "900 K": [-581, -385, -199, -66]}, "seebeck_coefficient_by_axis_microvolt_per_K": {"a": {"300 K": [-475, -285, -126, -52], "600 K": [-597, -401, -219, -97], "900 K": [-673, -476, -286, -133]}, "c": {"300 K": [-530, -331, -145, -50], "600 K": [-625, -427, -236, -92], "900 K": [-686, -488, -294, -128]}}, "conductivity_over_relaxation_time_1e18_per_ohm_m_s": {"300 K": [0.08, 0.79, 7.8, 69], "600 K": [0.075, 0.75, 7.4, 68], "900 K": [0.072, 0.71, 7.1, 65]}, "conductivity_over_relaxation_time_by_axis_1e18_per_ohm_m_s": {"a": {"300 K": [0.091, 0.89, 8.1, 68], "600 K": [0.079, 0.79, 7.5, 67], "900 K": [0.073, 0.73, 7.1, 65]}, "c": {"300 K": [0.057, 0.6, 7.1, 72], "600 K": [0.068, 0.69, 7.1, 70], "900 K": [0.069, 0.69, 7.0, 66]}}, "undoped_seebeck_coefficient_microvolt_per_K": {"900 K": -130}, "undoped_seebeck_coefficient_with_scattering_by_density_of_states_microvolt_per_K": {"900 K": 173}, "undoped_seebeck_coefficient_by_axis_microvolt_per_K": {"a": {"900 K": -155}, "c": {"900 K": -82}}, "undoped_conductivity_over_relaxation_time_1e18_per_ohm_m_s": {"900 K": 0.0018}, "undoped_conductivity_over_relaxation_time_by_axis_1e18_per_ohm_m_s": {"a": {"900 K": 0.0018}, "c": {"900 K": 0.0019}}, "undoped_carriers_of_each_sign_per_cm3": {"900 K": 1.4e+16}, "fermi_level_above_the_conduction_band_bottom_eV": {"300 K": [-0.07, 0.0, 0.09, 0.29], "600 K": [-0.21, -0.09, 0.05, 0.28], "900 K": [-0.38, -0.2, -0.01, 0.25]}, "conductivity_mass_in_electron_masses": {"300 K": [0.35, 0.35, 0.36, 0.41], "600 K": [0.37, 0.37, 0.38, 0.41], "900 K": [0.39, 0.39, 0.4, 0.43]}, "seebeck_mass_in_electron_masses": {"300 K": [0.96, 0.99, 1.1, 1.7], "600 K": [1.2, 1.2, 1.3, 1.7], "900 K": [1.4, 1.4, 1.4, 1.7]}, "highest_power_factor_over_relaxation_time_1e10_W_per_m_K2_s": {"300 K": 18, "600 K": 62, "900 K": 110}, "doping_at_that_power_factor_per_cm3": {"300 K": 8e+20, "600 K": 1e+21, "900 K": 1e+21}, "seebeck_coefficient_at_that_power_factor_microvolt_per_K": {"300 K": -57, "600 K": -95, "900 K": -131}, "with_a_coefficient_of_at_least_100_microvolt_per_K": {"highest_power_factor_over_relaxation_time_1e10_W_per_m_K2_s": {"300 K": 14, "600 K": 61}, "doping_at_that_power_factor_per_cm3": {"300 K": 1e+20, "600 K": 9e+20}, "seebeck_coefficient_at_that_power_factor_microvolt_per_K": {"300 K": -118, "600 K": -100}}, "gap_of_these_bands_eV": 1.37}, "structure": {"cell": {"a": 5.606, "c": 10.926}, "sites": [["Zn", "4a", 0, 0, 0], ["Si", "4b", 0, 0, 0.5], ["As", "8d", 0.2628, 0.25, 0.125]], "relaxed_in": "r²SCAN", "starting_structure": "a calculated one from the Materials Project"}, "ground_state": {"method": "r²SCAN", "program": "dft", "energy_above_hull_meV_per_atom": 0, "magnetic_order": "none"}, "notes_on_the_results": {"notes": ["The bands have a gap of 1.37 eV, against a gap of 1.43 eV without spin–orbit coupling.", "Within 0.3 eV of their bottom, the conduction bands have minima at Γ (one valley), at a point near k = (0.15, 0, 0.99) (4 valleys, 0.03 eV higher), at the zone-boundary point k = (0.5, 0.5, 0) (2 valleys, 0.17 eV higher), at the zone-boundary point k = (0.5, 0.5, 0) (2 valleys, 0.19 eV higher) and further off at other points. Here k is in the reciprocal axes of the conventional cell. Valleys with a barrier of under 15 meV between them count as one.", "The undoped values hang on the gap, and the coefficient above all on the assumption that electrons and holes have the same relaxation time. At 900 K the two sets disagree even in its sign, so the bands alone don't settle it. At 900 K they hold only for a perfect crystal, since a real one's defects can outnumber so few carriers. At 300 and 600 K the gap is too wide for the sums to give them.", "The highest power factor is sought among the dopings of 10¹⁷ to 10²¹ per cm³ that give the coefficient the carriers' own sign, and leave the Fermi level within 0.5 eV of the gap. At 600 and 900 K it is still rising at one of those limits. At 300 and 600 K its coefficient is under 100 μV/K in size, so the carriers' own conduction of heat would leave a poor thermoelectric."]}, "run_times": {"this_property": ["r²SCAN+SOC single point with band energies, 4 runs (8 atoms, 75 k-points): from 13 s (bands at 30 k-points) to 46 s (bands at 191 k-points) on 16 vCPUs, summing to 1.9 min.", "BoltzTraP2, band interpolation and Boltzmann transport (8 atoms, 16 bands, 339 irreducible k-points): 13 s on 4 vCPUs (Intel Xeon).", "BoltzTraP2, band interpolation and search for valleys (8 atoms, 16 bands, 339 irreducible k-points): 16 s on 4 vCPUs (Intel Xeon).", "Together these used 33 vCPU-minutes."]}}